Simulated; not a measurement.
{"formula": "Pd5Pt6Zn", "space_group": "Immm", "property": "optical response and colour of a metal", "method": {"name": "r²SCAN", "program": "dft", "known_error": "In our tests on 21 metals, its reflectance near 633 nm missed the measured one by 4 percentage points in the median, but by 19 to 28 in copper, TiN and AuAl₂, and in an earlier test by 38 in VN."}, "notes": ["The spectrum is that of independent particles, without local fields or spin–orbit coupling. The free electrons' damping isn't calculated, but taken as 0.1 eV. The transitions between bands are smeared by 0.1 eV, and their lifetimes, which would smooth peaks and dips, are left out.", "A reflectance is a flat surface's at normal incidence, and the colour is that of its mirror reflection in daylight. They and ε are means over polarisations. The film is free-standing and has that mean ε, and the sunlight is AM1.5G. The sphere is far smaller than the wavelength, and a value for a range is a mean over photon energy.", "The lowest plasmon is taken as the first energy at which ε₁ rises through zero with an ε₂ under 2, or under 5 if that zero is sharp."], "structure": {"cell": {"a": 3.879, "b": 7.895, "c": 11.704}, "sites": [["Pd", "2a", 0, 0, 0], ["Pd", "4i", 0, 0, 0.3384], ["Pd", "4j", 0.5, 0, 0.1665], ["Pt", "4h", 0, 0.2478, 0.5], ["Pt", "8l", 0, 0.2514, 0.1659], ["Zn", "2d", 0.5, 0, 0.5]], "relaxed_in": "r²SCAN", "starting_structure": "a calculated one from the Alexandria database"}, "values": {"unscreened_plasma_energy_of_free_electrons_eV": 4.78, "least_unscreened_plasma_energy_over_polarisations_eV": 4.43, "polarisation_of_plasmon_and_onset": "along a", "lowest_plasmon_eV": null, "interband_onset_eV": null, "reflectance_percent": {"450 nm": 67, "550 nm": 72, "633 nm": 75, "650 nm": 76}, "permittivity_at_633_nm": {"ε1": -20, "ε2": 21}, "interband_ε2": {"0.5 eV": 147, "0.75 eV": 82, "1 eV": 58, "1.25 eV": 42, "1.5 eV": 32, "2 eV": 20, "3 eV": 11, "5 eV": 4.4}, "plasmonic_quality_−ε1/ε2_at_633_nm": 0.95, "colour_CIELAB": {"L*": 88, "a*": 1, "b*": 4, "C*": 4}, "sunlight_absorbed_by_an_opaque_piece_percent": 23, "daylight_through_a_10_nm_film_percent": 20, "width_of_hyperbolic_range_eV": 0.0, "absorption_of_a_small_sphere_in_water_um2_per_um3": {"400 to 700 nm": 13, "700 to 1350 nm": 2.4}, "mean_interband_ε2_from_800_to_2500_nm": 64}, "ground_state": {"method": "r²SCAN", "program": "dft", "energy_above_hull_meV_per_atom": 7, "magnetic_order": "none"}, "notes_on_the_results": {"notes": ["The free electrons' plasma energy is 4.78 eV (5.2 along a, 4.4 along b and 4.7 along c). The plasmon is given for light polarised along a, where the crystal conducts best. That polarisation's ε₁ first rises through zero at 7.42 eV, but with an ε₂ of 3.3 that is too damped to count as a plasmon. With such a loss a zero counts only if its width is under a fifth of its energy, and this one's width is more than that energy. That polarisation has no plasmon up to 24 eV.", "For light polarised along a, the ε₂ of the transitions between bands is already over 1 at 0.3 eV, the lowest energy that is looked at, so no onset is given.", "At 633 nm, depending on the polarisation, it reflects 77% along a, 73% along b and 76% along c, a contrast of 5 points by the unrounded values.", "The absorption of a small sphere of it in water has no strong, clear peak between 0.5 and 5 eV, but rises to 116 μm² per μm³ by 5 eV. The sphere's plasmon needs ε₁ near −3.5 and a small ε₂.", "From 6.78 eV to 7.51 eV, ε₁ is negative for one polarisation and positive for another, and that is the widest of several such stretches. But to count as hyperbolic it has to be larger in size than ε₂ in both, and no such range is 0.05 eV wide. Within that stretch it comes nearest at 7.30 eV, where ε is −0.09 + 3.3i along a, 0.30 + 3.4i along b and −0.30 + 3.3i along c."]}, "run_times": {"this_property": ["r²SCAN single point with independent-particle optics (12 atoms, 324 k-points, 162-point k-mesh for the optics, 218 bands, k·p interpolation between the k-points): 3.6 min on 4 vCPUs (AMD EPYC)."]}}